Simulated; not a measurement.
{"film": "amorphous In–Ga oxide (In:Ga = 1:5)", "defect": "one added H", "method": "Plane-wave PAW DFT in VASP 6.6.1, with the potentials In_d, Ga_d_GW, Zn, O and H, at 450 eV, in a periodic amorphous cell of about 72 metal atoms, made self-consistent at the one k-point (¼, ¼, ¼). Each run begins with a rough one in PBEsol, which in a charged cell gives a BRMIX warning, as it starts from neutral atoms. Every run is a single point at a structure that r²SCAN relaxed in our DFT code, in a cell that a learned potential had quenched. A defect's structure is a minimum from a search about one site. It needn't be the lowest there, nor its charge the stable one. The cell has one defect for about 100 O, and a uniform background cancels any charge. Its O are matched to the perfect film's by the least movement, which also names any vacant site, and a distance from the defect is from the nearest of that site and its H. r²SCAN and LAK are meta-GGAs, and HSE06 is a screened hybrid. A shift is a core electron's binding energy, as XPS sees it, less its element's mean in the perfect cell. An initial-state shift has no hole, and is that of the depth of r²SCAN's 1s level, for the metals too. A shift with the hole comes from the cost in total energy of taking an electron from one atom's O 1s, In 3d, Ga 2p or Zn 2p shell and out of the cell, while the valence electrons relax, without spin, and the atoms and the other core electrons are held. That cost less the 1s level's depth is set against its mean over eight O, or two atoms of that metal, drawn at random from the perfect cell, and the difference is added to the initial-state shift. A defect's cell is aligned with the perfect one on the levels of the half of the atoms that lie furthest from the defect. The atoms described are any hydroxyl's O, the nearest metal to any H on metal and, where electrons are trapped, the nearby metal or pair of metals whose spheres gain most s electrons in r²SCAN. Beside an H, those must also match the metals that hold the electrons in our DFT code. If that leaves no O or no metal, the most changed one is added, which is that within 4 Å whose 1s level the defect moves most, up or down. In, Ga and Zn count as bonded to O within 2.65, 2.35 and 2.5 Å, and to H within 2.45, 2.2 and 2.25, and H to O within 1.3.", "film's_making": "The film is modelled by 8 cubic, periodic and stoichiometric cells of 180 atoms, with no surface and no hydrogen of their own. A learned potential cooled each from a melt, at 10 K/ps from 1,900 to 700 K, at no pressure. r²SCAN relaxed the cells to zero pressure, though a cube keeps a shear stress of about 1 GPa, and aged them: it put a vacancy (neutral, and +2) or a proton at each O, or a hydride beside each metal atom, relaxed, undid that and relaxed again, and kept any form that was over 0.04 eV lower with no O–O or metal–metal bond. A wider search can still find lower ones. A sputtered or ALD film isn't made so, and its structure may differ.", "known_errors": "An initial-state shift can have the wrong sign beside a defect: in our first 450 or so defects, r²SCAN's hole added 0.4 to 1.0 eV at a hydroxyl, and took 0.3 to 1.0 eV from a metal with trapped electrons, 0.2 ± 0.1 from a hydride's metal and 0.1 ± 0.2 from an O beside a vacancy. Beside a charged defect that was alone, with no free carriers, the shifts would be roughly 0.2 eV higher for each positive charge and lower for each negative one, which can be 100% of them, and that isn't added. The few drawn atoms leave the zero of the shifts with a hole unsure by about 0.04 eV, or 8% of a shift of 0.5 eV. In five defects' cells, a cutoff of 600 eV or four k-points moved r²SCAN's shifts by at most 0.01 eV, or 2% of their mean size. Between gases, such shifts were within about 5% of those of PySCF with all electrons, though each metal had only two or three gases. No larger cell was tried, and no second code has repeated a film.", "lab_check": "Against hydroxyls' measured O 1s shifts in eight crystalline hydroxides and oxyhydroxides, r²SCAN's were 14% (0.16 eV) off on average, mostly too small, which passes our bar of 25%. LAK's and HSE06's were 12% off. In amorphous InGaZnO₄, ZnGa₂O₄ and ZnAl₂O₄, seven separations of O 1s from a metal's line, less the same in that metal's own oxide, were 92% (0.23 eV) off in r²SCAN, which misses that bar, though the sources themselves scatter by 0.1 to 0.3 eV. The shifts of metal–metal bonds in GaSe and InSe had the right sign and were 33% too small, but are too few for a test. No shift at a vacancy or a hydride was checked.", "series": "XPS shifts: added H atoms in amorphous In–Ga oxide (In:Ga = 1:5)", "cell": {"name": "cell 1, site 81", "atoms_with_no_defect": "In12 Ga60 O108", "side_Å": 12.97, "film's_density_g/cm³": 5.5}, "charge": "−1", "hydrogen_is": "H on metal", "atoms_within_4_Å_of_the_defect_or_described_below,_by_their_numbers_in_this_cell,_xyz_in_Å": "H 180: 0.00 0.00 0.00; Ga 23: -1.35 0.77 0.57; In 6: -0.39 -1.78 -1.39; O 81: -2.19 -0.35 -0.98; Ga 62: 1.39 0.82 1.87; O 91: 1.93 -0.89 1.28; O 154: 2.09 1.37 -0.12; O 105: -1.23 -0.18 2.23; O 78: -0.10 -0.05 -2.64; O 178: -1.29 2.14 -0.92; O 145: 0.09 2.17 1.60; O 167: -0.04 -2.79 0.41; In 9: 2.69 -0.53 -0.71; In 8: 0.74 2.91 -0.62; Ga 60: -1.67 0.94 -2.43; Ga 18: 1.06 -2.37 1.78; O 146: 1.69 -1.96 -1.83; O 134: -3.11 1.45 0.93; Ga 54: -2.40 -1.53 2.66; O 162: -2.42 -2.99 -0.99; O 73: 1.48 0.25 3.70; Ga 45: -3.60 -1.56 -0.77", "about_this_form": ["This form came from a search for H on metal, which usually isn't the lowest at this charge: in r²SCAN a hydroxyl beside a metal–metal bond is often lower."], "atoms": [{"line": "O 1s of atom 81", "is": "the most changed O within 4 Å", "neighbours_(and_how_many_O_each_metal_has)": "Ga at 1.87 Å (4 O), Ga at 2.01 Å (5 O), Ga at 2.09 Å (5 O), In at 2.34 Å (6 O)", "from_the_defect_Å": 2.43, "in_the_perfect_film": "Ga at 1.91 Å (4 O), Ga at 2.06 Å (5 O), Ga at 2.07 Å (5 O), In at 2.33 Å (6 O)", "moved_from_there_Å": 0.3, "initial-state_shift_in_r²SCAN_eV": -0.14, "of_which_the_change_from_the_perfect_film_eV": -0.48, "shift_with_the_hole_eV": {"r²SCAN": -0.4, "LAK": -0.4, "HSE06": -0.41}}, {"line": "Ga 2p of atom 23", "is": "the nearest metal to an H on metal", "neighbours": "O at 1.91, 1.92, 2.02, 2.09 and 2.25 Å; H at 1.66 Å; nearest metal Ga at 3.02 Å", "from_the_defect_Å": 1.66, "in_the_perfect_film": "O at 1.85, 1.85, 1.94, 2.06 and 2.07 Å; nearest metal Ga at 3.07 Å", "moved_from_there_Å": 0.29, "initial-state_shift_in_r²SCAN_eV": -0.32, "of_which_the_change_from_the_perfect_film_eV": -0.46, "shift_with_the_hole_eV": {"r²SCAN": -0.58, "LAK": -0.55, "HSE06": -0.6}}], "other_atoms_within_4_Å": {"columns": "the atom (and its neighbours), its distance from the defect in Å, its initial-state shift in r²SCAN, and the change in that from the perfect film, in eV", "rows": ["In 6 (6 O and 1 H, was 6 O) 2.29 0.12 -0.08", "Ga 62 (5 O) 2.47 -0.52 -0.09", "O 91 (InGa2) 2.48 -0.23 -0.21", "O 154 (In2Ga2) 2.50 -0.49 -0.05", "O 105 (InGa2) 2.55 -0.29 -0.25", "O 78 (InGa2) 2.64 -0.03 -0.26", "O 178 (In2Ga2) 2.66 0.01 -0.40", "O 145 (In2Ga2) 2.69 -0.15 -0.33", "O 167 (In2Ga) 2.82 -0.29 0.04", "In 9 (5 O) 2.83 -0.32 -0.05", "In 8 (6 O) 3.06 -0.09 -0.04", "Ga 60 (5 O) 3.10 -0.11 -0.25", "Ga 18 (4 O) 3.14 0.00 -0.05", "O 146 (In2Ga) 3.17 -0.34 -0.03", "O 134 (InGa2) 3.55 -0.38 -0.31", "Ga 54 (4 O, was 5 O) 3.90 0.03 -0.09", "O 162 (In2Ga2) 3.97 0.20 -0.10", "O 73 (InGa2) 4.00 -1.02 -0.13", "Ga 45 (4 O) 4.00 0.26 -0.24"]}, "initial-state_shifts_in_r²SCAN_of_the_cell's_108_O": {"mean_change_from_the_perfect_film_of_the_12_within_4_Å_eV": -0.21, "greatest_eV": {"here": 0.76, "at_the_same_sites_in_the_perfect_film": 0.76}, "number_over_+0.8_eV": {"here": 0, "at_the_same_sites_in_the_perfect_film": 0}}, "rough_addition_to_the_shifts_beside_the_defect_if_it_were_alone,_with_no_background_or_free_carriers,_as_a_point_charge_in_the_film's_calculated_static_permittivity_eV": -0.22, "mean_seconds_for_one_hole_on_16_vCPUs,_with_the_last_two_starting_from_r²SCAN's_orbitals": {"the start in PBEsol": 374, "r²SCAN": 604, "LAK": 714, "HSE06": 3824}, "run_times": ["r²SCAN ground state, with core levels and field gradients, in VASP, 2 runs (180 to 181 atoms): 590 to 727 s each on 16 vCPUs (Intel Xeon).", "single points with a core hole in r²SCAN, then LAK, then HSE06, in VASP, 2 runs (181 atoms): 5,045 to 5,990 s each on 16 vCPUs (AMD EPYC).", "LAK ground state, with core levels and field gradients, in VASP (181 atoms): 979 s on 16 vCPUs (AMD EPYC).", "HSE06 ground state, with core levels and field gradients, in VASP (181 atoms): 2,243 s on 16 vCPUs (AMD EPYC)."]}